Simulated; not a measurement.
{"material": "amorphous B₆₉Mg₃₁ oxide", "family": "silicate glasses and oxynitrides", "design": {"base": "B", "second": "Mg", "second_percent": 31, "third": null, "third_percent": 0, "fourth": null, "fourth_percent": 0, "nitrogen": 0}, "nominal_atomic_percent": {"B": 29.42, "Mg": 13.22, "O": 57.36}, "method": "One cell of this glass, which learned potentials quenched from the melt and DFT then relaxed. One cell's values scatter about the glass's. Springs kept the hot anions from pairing. So fast a quench leaves more disorder than a real glass has, and the composition may really crystallise or unmix. VASP then calculated the cells in r²SCAN+rVV10 at one k-point, without spin. A cell counts as relaxed if no force is over 0.15 eV/Å. A learned potential proposes how the ions follow a strain or a field, and directions in which it slides are pinned. That can leave one cell's modulus a fifth too high. The moduli are Voigt's averages, an upper bound. Neighbours are counted within 1.32 times the cation's usual distance to its three nearest anions, and their means are over the cations. The mean bond length averages each kind of bond's median. The formation energy is from the elements' crystals and molecules, whose runs had their own cutoff and k-meshes, with no correction. The electrons' responses are plain r²SCAN's. The spectrum is of independent electrons on a finer mesh, with the empty bands raised by HSE06's shift. Tauc's line is fitted where α is 30,000 to 200,000 per cm, and no gap is given where it ends well below the cells' lowest transitions. The index is at 633 nm, from ε∞ in a finite field, with that spectrum's dispersion.", "check_against_measurements": {"summary": "Against measurements on dense films and bulk glasses of oxides and oxynitrides, this method's mean error, and its root-mean-square error in a change, were: density 1% low and 5% (45 cases); Young's modulus 18% low and 21% (29 cases); index 1% high and 3% (34 cases); dielectric constant κ 3% low and 37% (76 cases); Tauc gap 13% low and 23% (31 cases, and 1 with no value). Over amorphous materials of all sorts, they were 1% high and 2% for 50 bond lengths, and 1% high and 13% for 53 coordination numbers. No formation energy or thermal conductivity was compared.", "properties": {"density": {"bar": "met", "least_change_taken_as_resolved": "12%"}, "Young's modulus": {"bar": "missed, with an error in a change of 21% (23% among films), against a bar of 11% and 64% for predicting no change", "least_change_taken_as_resolved": "26%"}, "refractive index": {"bar": "missed, with an error in a change of 4.1% among films, against a bar of 3.5% and 19% for predicting no change", "least_change_taken_as_resolved": "7%"}, "dielectric constant κ": {"bar": "missed, with an error in a change of 37% (45% among films), against a bar of 15% and 90% for predicting no change", "least_change_taken_as_resolved": "57%"}, "Tauc gap": {"bar": "missed, with an error in a change of 23%, against a bar of 9% and 39% for predicting no change", "least_change_taken_as_resolved": "26%"}, "mean bond length": {"bar": "missed, with an error in a change of 2.7% among films, against a bar of 2% and 22% for predicting no change", "least_change_taken_as_resolved": "4%"}, "mean coordination number": {"bar": "missed, with an error in a change of 13% (15% among films), against a bar of 10% and 69% for predicting no change", "least_change_taken_as_resolved": "17%"}}}, "atoms_in_the_cell": {"B": 30, "Mg": 13, "O": 58}, "density_g_per_cm3": 2.291, "youngs_modulus_gpa": 60.847, "mean_coordination": 3.767, "mean_bond_length_angstrom": 1.662, "formation_energy_ev_per_atom": -2.663, "bulk_modulus_gpa": 53.56, "shear_modulus_gpa": 23.212, "failures": [], "structure_from_the_learned_potential": {"cubic_cell_side_angstrom": 10.462, "positions_angstrom": {"B": [[5.494, 1.116, 0.588], [8.809, 9.772, 5.665], [2.946, 9.973, 9.262], [1.219, 7.59, 3.769], [6.394, 4.642, 9.708], [2.956, 7.102, 5.4], [10.302, 2.191, 0.763], [0.466, 5.992, 1.338], [10.115, 4.354, 2.04], [0.577, 0.283, 5.508], [6.842, 9.244, 7.012], [3.974, 5.23, 9.649], [3.855, 3.55, 3.327], [1.775, 4.277, 8.918], [9.274, 3.553, 6.689], [9.133, 3.203, 4.054], [4.382, 2.623, 5.629], [9.032, 0.777, 3.795], [9.647, 0.406, 9.549], [5.504, 8.727, 4.91], [2.714, 9.124, 2.417], [6.896, 6.501, 4.602], [8.394, 5.696, 6.378], [8.822, 8.579, 10.355], [5.475, 6.515, 0.62], [2.197, 8.395, 7.356], [5.312, 5.528, 2.976], [4.215, 8.525, 0.605], [5.967, 0.173, 8.817], [9.35, 6.677, 4.446]], "Mg": [[9.242, 3.652, 9.228], [0.611, 6.688, 9.376], [1.048, 1.522, 7.965], [9.883, 8.743, 7.712], [4.308, 2.522, 8.64], [5.116, 4.95, 5.943], [2.775, 1.509, 0.909], [7.85, 6.543, 1.713], [4.411, 0.716, 3.36], [0.633, 0.151, 2.635], [2.791, 6.099, 1.831], [7.596, 10.183, 1.454], [3.902, 10.298, 6.401]], "O": [[8.653, 2.107, 3.446], [4.751, 3.197, 6.8], [2.22, 0.595, 9.43], [2.233, 3.051, 8.622], [9.022, 9.999, 10.396], [8.221, 0.19, 4.878], [3.503, 2.486, 2.659], [2.503, 8.289, 6.005], [5.031, 4.483, 9.179], [6.565, 5.825, 10.435], [4.14, 4.836, 2.708], [8.934, 3.425, 5.386], [7.315, 3.76, 9.484], [10.177, 9.621, 5.855], [8.149, 6.519, 3.799], [1.183, 6.966, 0.794], [3.045, 9.253, 8.035], [4.534, 9.378, 4.284], [9.754, 3.397, 1.056], [3.906, 6.385, 5.909], [2.794, 10.443, 2.267], [6.299, 7.756, 4.427], [4.524, 1.945, 0.145], [5.35, 7.902, 0.276], [6.006, 5.394, 4.129], [3.489, 8.159, 1.791], [8.116, 8.907, 6.523], [0.86, 1.603, 1.372], [4.939, 0.681, 8.133], [8.044, 8.252, 0.941], [1.095, 4.895, 1.927], [9.585, 5.7, 1.422], [7.114, 6.004, 6.009], [3.698, 9.51, 10.321], [10.126, 0.085, 8.37], [9.932, 2.74, 7.484], [2.742, 5.318, 9.091], [4.101, 3.639, 4.676], [5.786, 0.691, 1.865], [9.452, 6.369, 5.773], [9.736, 4.215, 3.369], [4.35, 1.35, 5.252], [6.358, 0.496, 10.114], [0.125, 0.92, 4.377], [6.847, 9.694, 8.274], [5.816, 6.381, 2.055], [1.148, 7.789, 7.9], [0.509, 4.718, 9.172], [9.127, 10.402, 2.676], [4.15, 5.923, 0.349], [1.536, 8.758, 3.103], [8.715, 4.736, 7.294], [10.373, 7.274, 3.778], [9.382, 7.806, 9.398], [5.705, 9.141, 6.277], [9.754, 1.728, 10.017], [1.631, 0.572, 6.268], [2.259, 6.787, 4.177]]}}, "structure_relaxed_by_dft": {"cubic_cell_side_angstrom": 10.437, "positions_angstrom": {"B": [[5.488, 1.105, 0.597], [8.796, 9.73, 5.626], [2.939, 9.907, 9.146], [1.222, 7.591, 3.738], [6.354, 4.619, 9.684], [2.929, 7.037, 5.299], [10.259, 2.185, 0.743], [0.493, 5.947, 1.337], [10.124, 4.32, 2.055], [0.573, 0.309, 5.482], [6.835, 9.186, 6.99], [3.94, 5.251, 9.65], [3.837, 3.54, 3.323], [1.745, 4.278, 8.938], [9.229, 3.581, 6.709], [9.1, 3.23, 4.086], [4.383, 2.628, 5.621], [8.984, 0.813, 3.777], [9.607, 0.409, 9.504], [5.459, 8.676, 4.897], [2.714, 9.116, 2.401], [6.876, 6.477, 4.606], [8.348, 5.712, 6.431], [8.818, 8.546, 10.343], [5.505, 6.519, 0.611], [2.162, 8.343, 7.262], [5.339, 5.479, 2.966], [4.207, 8.483, 0.591], [5.976, 0.157, 8.797], [9.337, 6.672, 4.497]], "Mg": [[9.18, 3.644, 9.215], [0.632, 6.68, 9.372], [1.046, 1.531, 7.938], [9.852, 8.71, 7.686], [4.299, 2.519, 8.626], [5.122, 4.944, 5.945], [2.763, 1.526, 0.883], [7.872, 6.526, 1.762], [4.396, 0.718, 3.349], [0.633, 0.187, 2.618], [2.806, 6.109, 1.893], [7.571, 10.149, 1.429], [3.962, 10.305, 6.387]], "O": [[8.561, 2.148, 3.499], [4.746, 3.194, 6.8], [2.247, 0.576, 9.332], [2.226, 3.056, 8.648], [9.007, 9.971, 10.366], [8.19, 0.166, 4.843], [3.478, 2.477, 2.654], [2.352, 8.163, 5.899], [4.976, 4.474, 9.176], [6.563, 5.828, 10.354], [4.156, 4.809, 2.687], [8.878, 3.52, 5.404], [7.248, 3.699, 9.479], [10.166, 9.605, 5.827], [8.147, 6.487, 3.833], [1.201, 6.947, 0.822], [3.045, 9.216, 7.887], [4.466, 9.347, 4.314], [9.704, 3.376, 1.081], [3.902, 6.364, 5.826], [2.803, 10.433, 2.226], [6.253, 7.718, 4.382], [4.521, 1.928, 0.138], [5.394, 7.919, 0.32], [6.018, 5.342, 4.133], [3.497, 8.145, 1.799], [8.106, 8.858, 6.488], [0.863, 1.595, 1.318], [4.945, 0.674, 8.113], [8.06, 8.221, 0.972], [1.138, 4.833, 1.887], [9.587, 5.676, 1.464], [7.07, 6.018, 6.037], [3.615, 9.351, 10.206], [10.086, 0.091, 8.32], [9.907, 2.748, 7.468], [2.696, 5.344, 9.113], [4.071, 3.645, 4.676], [5.772, 0.674, 1.874], [9.419, 6.382, 5.835], [9.796, 4.185, 3.4], [4.388, 1.357, 5.23], [6.355, 0.47, 10.101], [0.101, 0.958, 4.36], [6.854, 9.653, 8.251], [5.868, 6.319, 2.042], [1.14, 7.783, 7.902], [0.474, 4.709, 9.185], [9.101, 0.024, 2.625], [4.149, 5.965, 0.358], [1.525, 8.774, 3.092], [8.657, 4.749, 7.355], [10.36, 7.276, 3.84], [9.373, 7.774, 9.379], [5.69, 9.077, 6.268], [9.699, 1.735, 9.973], [1.636, 0.605, 6.23], [2.288, 6.747, 4.022]]}}, "run_times": ["melt and quench on the learned potential PET-MAD-S 1.6 (with VASP's single points, to correct its pressure), 6 runs (101 to 103 atoms): 3,315 to 6,963 s each on 4 vCPUs (AMD EPYC).", "r²SCAN+rVV10 relaxation in VASP, 6 runs (101 to 103 atoms): 221 to 2,134 s each on 16 vCPUs (AMD EPYC).", "r²SCAN response to a field in VASP, 4 runs (101 to 103 atoms): 800 to 1,010 s each on 16 vCPUs (AMD EPYC, Intel Xeon).", "r²SCAN+rVV10 force constants in VASP, 4 runs (101 to 103 atoms): 411 to 569 s each on 16 vCPUs (AMD EPYC, Intel Xeon).", "r²SCAN+rVV10 elastic constants in VASP, 6 runs (101 to 103 atoms): 339 to 780 s each on 16 vCPUs (AMD EPYC, Intel Xeon).", "HSE06 levels in VASP, 4 runs (101 to 103 atoms): 109 to 197 s each on 16 vCPUs (AMD EPYC).", "r²SCAN optical spectrum in VASP, 4 runs (101 to 103 atoms): 386 to 818 s each on 16 vCPUs (AMD EPYC, Intel Xeon).", "r²SCAN response to a field in VASP (again, by damped steps, as the Born charges had missed their sum rule) (103 atoms): 845 s on 16 vCPUs (Intel Xeon)."]}